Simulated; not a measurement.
{"guest": "Cl", "face": "Al₃Sc(111)", "about": "Cl on the face and between the atoms under it. That bears on whether it gathers at the face of a growing film of Al3Sc, or is buried in it. The face was cut from the crystal with a = 4.09 Å, with Al and Sc outermost.", "coverage": "1 Cl atom in the cell, or 1.1 on each nm²", "method": "Plane-wave PAW DFT in VASP 6.6.1, with its usual datasets at 450 eV. rev-vdW-DF2 made the structures, from the proposals of the learned potential PET-MAD. RPBE, BEEF-vdW and r²SCAN+rVV10 are single points on those, with all lengths scaled to each one's own lattice. The face is an ideal one, in a small cell with no other defect, and energies are electronic unless they say otherwise. The slab is Al54Sc18, 12.0 Å thick with its lowest 24 atoms held, in a cell of 0.87 nm² by 25.3 Å. Its k-mesh is 2×2 shifted for structures and 4×4 shifted for energies, which are extrapolated from a Gaussian smearing of 0.2 eV, and have a dipole correction. The slab's runs have no spin, and each state was tested for a magnet from one start in rev-vdW-DF2. Against rev-vdW-DF2's, lengths are +1.1% in RPBE, +0.1% in BEEF-vdW, -0.3% in r²SCAN+rVV10. A depth is measured from the surface that a ball of radius 4 Å traces as it rolls over the film's nuclei. An atom is on the face where that is negative, shallow down to 2.15 Å, and deep from there to 4.3 Å.", "search": "PET-MAD relaxed 120 starts of the atom, on the face and under it, and found 3 minima that leave the other atoms on their sites. DFT relaxed the lowest few of each zone, and also started in up to three shallow holes where PET-MAD has no minimum. A zone's state is the lowest that ended there. Any structure in which whole planes of the film had slid was set aside, even if lower, since these values are for the unfaulted film. PET-MAD then tried 5 bands between near minima, and 48 pushes of the atom. A top is the highest saddle that DFT converged on the lowest route that was found between two states, and was followed down on both sides. A route may begin at any site on the face whose depth is less than −0.8 Å, since moves along the face are taken to be easier. A lower state or route may exist, and a hop this near the face needn't have the bulk's barrier. Last, as a test, each buried state with a film atom over 0.6 Å off its clean site was shaken at random, by about 0.08 Å an atom, and relaxed again. One such shake can miss an unstable state.", "known_errors": ["Our check against measurements, mostly quoted ones, had only lone atoms in pure metals, with no halogen and only two on a lattice site. It added the interstitials' zero-point energies. For the deepest H's energy against the enthalpy of solution in the bulk, in 14 cases (H), rev-vdW-DF2 was off by a mean 0.11 eV (24% of their mean size), and by 21% in the changes between them, which met our mark. The first figure is 42% in RPBE, 52% in BEEF-vdW and 23% in r²SCAN+rVV10. For the face's state against the deepest, beside the enthalpy of segregation, in 15 cases (C, S, Si and H), rev-vdW-DF2 was off by a mean 0.29 eV (23% of their mean size), and by 56% in the changes between them, which missed our mark. The first figure is 25% in RPBE, 25% in BEEF-vdW and 30% in r²SCAN+rVV10. Those on a lattice site were off by 0.70 eV (50%) and 0.75 eV (79%), against measurements that we had marked beforehand as weak.", "For the barriers against measured ones, most of which are of diffusion in the bulk and were set beside the inner hop's, in 15 cases (C, H, N and O), rev-vdW-DF2 was off by a mean 0.24 eV (18% of their mean size), and by 34% in the changes between them, which missed our mark. The first figure is 17% in RPBE, 19% in BEEF-vdW and 19% in r²SCAN+rVV10.", "In random samples, the differences between a case's states and tops moved by a mean 0.01 eV (1% of their mean size) and at most 0.10 eV, in 174 cases, with two more k-points each way in rev-vdW-DF2. Lone atoms' formation energies then moved by a mean 0.01 eV (1% of their mean size) and at most 0.14 eV, in 171 cases. The Bader charges' grid wasn't tested.", "Our DFT code, a second code with its own datasets, differed on the energies between states and tops by a mean 0.02 eV (1% of their mean size) and at most 0.14 eV, in 122 cases, and in r²SCAN+rVV10 by a mean 0.02 eV (1% of their mean size) and at most 0.15 eV, in 122 cases. It didn't repeat the formation energies.", "On lattice sites, a larger slab moved those differences in rev-vdW-DF2 by a mean 0.11 eV (13% of their mean size) and at most 0.53 eV, in 18 cases, and the formation energies by a mean 0.09 eV (5% of their mean size) and at most 0.59 eV, in 20 cases.", "Between the atoms, a larger slab moved those differences in rev-vdW-DF2 by a mean 0.08 eV (4% of their mean size) and at most 0.37 eV, in 9 cases, and the formation energies by a mean 0.05 eV (4% of their mean size) and at most 0.20 eV, in 9 cases.", "With three times the starts, on the same potential, 1 of 119 states and 1 of 15 tops were new or over 0.05 eV lower."], "states": {"on the face": {"formation_energy_eV": {"from": "HCl less ½ H2, in the gas", "rev-vdW-DF2": -1.69, "RPBE": -1.25, "BEEF-vdW": -1.57, "r²SCAN+rVV10": -1.72, "range": "0.47 eV, 30% of their mean size", "signs": "agree"}, "in_rev-vdW-DF2": {"depth_Å": -2.27, "height_over_the_clean_face's_outermost_atoms_Å": 1.78, "nearest_neighbours_Å": {"Al": [2.46, 2.81], "Sc": [2.54]}, "bader_charge_e": -0.82, "largest_move_of_a_film_atom_Å": 0.18, "strain_energy_of_the_film_without_its_guests_on_the_structures_mesh_eV": 0.14, "wavenumbers_cm-1": "40 121 215", "it_and_its_neighbours_Å": "Cl 0.00 0.00 1.78; Al 1.61 -0.12 -0.08; Sc -1.02 1.31 -0.14; Al -1.14 -1.67 -0.17"}}, "shallow": "No minimum was found that leaves the other atoms on their sites. DFT's starts there ended 3 on the face and 1 with one of the film's atoms moved by over 1.5 Å. The lowest structure at that depth, with one of the film's atoms moved by over 1.5 Å, lies +2.77 eV from the state on the face, in rev-vdW-DF2 on the structures' mesh.", "deep": {"formation_energy_eV": {"from": "HCl less ½ H2, in the gas", "rev-vdW-DF2": 3.19, "RPBE": 3.87, "BEEF-vdW": 3.73, "r²SCAN+rVV10": 3.76, "range": "0.68 eV, 19% of their mean size", "signs": "agree"}, "energy_over_that_on_the_face_eV": {"rev-vdW-DF2": 4.88, "RPBE": 5.12, "BEEF-vdW": 5.3, "r²SCAN+rVV10": 5.48, "range": "0.60 eV, 12% of their mean size", "signs": "agree"}, "in_rev-vdW-DF2": {"depth_Å": 3.65, "height_over_the_clean_face's_outermost_atoms_Å": -3.65, "nearest_neighbours_Å": {"Al": [2.29, 2.29, 2.71, 2.71], "Sc": [2.5, 2.62]}, "bader_charge_e": -1.28, "largest_move_of_a_film_atom_Å": 1.26, "strain_energy_of_the_film_without_its_guests_on_the_structures_mesh_eV": 2.79, "wavenumbers_cm-1": "181 213 263", "it_and_its_neighbours_Å": "Cl 0.00 0.00 -3.65; Al 1.34 -1.13 -5.12; Al -1.65 0.60 -5.12; Sc -0.48 -0.82 -1.34; Sc 1.17 2.03 -4.84; Al 2.10 0.78 -2.14; Al -0.38 2.21 -2.14"}}}, "barriers": {"rates": "By transition-state theory for one atom, at kT/h over the highest in free energy of the top and the two states, with no tunnelling or count of equivalent paths. Only that atom vibrates, harmonically and as in rev-vdW-DF2, with modes under 50 cm⁻¹ raised to that. At a top it has the two modes across its own motion.", "°C": [200, 300, 400], "from the face to the deep state": {"route": "PET-MAD's route has 2 saddles, of which DFT tried the highest 1.", "inward": {"barrier_eV": {"rev-vdW-DF2": 5.01, "RPBE": 5.22, "BEEF-vdW": 5.42, "r²SCAN+rVV10": 5.62, "range": "0.61 eV, 11% of their mean size"}, "rev-vdW-DF2_zero_point_change_to_the_top_eV": 0.01, "rev-vdW-DF2_prefactor_at_300_°C_per_s": "7.6e+11", "log10_rate_constant_per_s": {"rev-vdW-DF2": [-41.6, -32.2, -25.7], "RPBE": [-43.8, -34.1, -27.3], "BEEF-vdW": [-45.9, -35.8, -28.7], "r²SCAN+rVV10": [-48.0, -37.6, -30.3], "range": [6.4, 5.4, 4.6]}}, "outward": {"no_single_barrier_or_rate": "On PET-MAD the route passes a minimum 2.3 eV under this state, at a depth of 2.2 Å, from which it has to climb 1.3 eV. If it is that deep, it would hold the atom, and the top's height wouldn't give the time that this way takes.", "top_over_this_state_eV": {"rev-vdW-DF2": 0.13, "RPBE": 0.1, "BEEF-vdW": 0.12, "r²SCAN+rVV10": 0.14, "range": "0.04 eV, 33% of their mean size"}}, "top_in_rev-vdW-DF2": {"depth_Å": 3.46, "height_over_the_clean_face's_outermost_atoms_Å": -3.4, "nearest_neighbours_Å": {"Al": [2.25, 2.39, 2.73, 2.74], "Sc": [2.49, 2.59]}, "bader_charge_e": -1.25, "largest_move_of_a_film_atom_Å": 1.15, "strain_energy_of_the_film_without_its_guests_on_the_structures_mesh_eV": 2.93, "wavenumbers_cm-1": "203 277", "it_and_its_neighbours_Å": "Cl 0.00 0.00 -3.40; Al -1.20 -0.15 -5.30; Al 0.13 1.75 -1.78; Sc -0.11 -1.54 -1.44; Sc 1.56 1.47 -4.86; Al 2.52 0.02 -2.35; Al 1.62 -1.55 -4.98"}, "minima_on_its_two_sides_in_rev-vdW-DF2": {"outer": {"is": "with one of the film's atoms moved by over 1.5 Å", "depth_Å": 2.14, "eV_against_the_top_on_the_structures_mesh": -2.16}, "inner": {"is": "deep", "depth_Å": 3.66, "eV_against_the_top_on_the_structures_mesh": -0.09}}}}, "notes_on_the_results": {"doubts": ["The deep state has one of the film's atoms 1.3 Å off its site, so its energy includes that rearrangement."]}, "run_times": ["rev-vdW-DF2 single points on a crystal at several volumes in VASP (4 atoms): 396 s on 16 vCPUs (AMD EPYC).", "RPBE single points on a crystal at several volumes in VASP (4 atoms): 30 s on 16 vCPUs (AMD EPYC).", "BEEF-vdW single points on a crystal at several volumes in VASP (4 atoms): 408 s on 16 vCPUs (AMD EPYC).", "r²SCAN+rVV10 single points on a crystal at several volumes in VASP (4 atoms): 170 s on 16 vCPUs (AMD EPYC).", "a search with the learned potential PET-MAD, 5 runs (72 to 73 atoms): 27 to 1,340 s each on 16 vCPUs (AMD EPYC).", "rev-vdW-DF2 relaxation of a slab in VASP, with the learned potential PET-MAD choosing the steps, 11 runs (72 to 73 atoms): 235 to 2,442 s each on 16 vCPUs (AMD EPYC, Intel Xeon).", "rev-vdW-DF2 single point on a slab in VASP, with Bader's charges by critic2, 5 runs (72 to 73 atoms): 448 to 1,007 s each on 16 vCPUs (AMD EPYC, Intel Xeon).", "RPBE, BEEF-vdW and r²SCAN+rVV10 single points on a slab in VASP, 4 runs (72 to 73 atoms): 2,501 to 3,068 s each on 16 vCPUs (AMD EPYC, Intel Xeon).", "rev-vdW-DF2 test for spin in VASP (72 atoms): 769 s on 16 vCPUs (AMD EPYC).", "rev-vdW-DF2 test for spin, force constants of a guest, and single point without it in VASP, 3 runs (73 atoms): 1,353 to 2,123 s each on 16 vCPUs (AMD EPYC).", "rev-vdW-DF2 search for a saddle in VASP, with the learned potential PET-MAD choosing the steps (73 atoms): 722 s on 16 vCPUs (AMD EPYC).", "rev-vdW-DF2 relaxations from a saddle's two sides in VASP, with the learned potential PET-MAD choosing the steps (73 atoms): 1,824 s on 16 vCPUs (AMD EPYC).", "rev-vdW-DF2 relaxation of a molecule, and its single points in four functionals, in VASP, 2 runs (2 atoms): 132 to 182 s each on 16 vCPUs (AMD EPYC)."]}